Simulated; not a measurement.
{"formula": "Cs2BeSe2", "space_group": "Cmmm", "property": "orbital make-up of the electronic states", "method": {"name": "r²SCAN+rVV10, with Löwdin's projections of the states", "program": "our DFT code", "known_error": "In our tests on 61 crystals, our DFT code and VASP agreed within 0.05 eV on a centre and 1 point on a share nine times in ten, but another choice of orbitals often changes a share by 10 to 60% of itself, and typically moves a centre by 0.1 eV, or by 0.3 for an early metal's d and 0.7 for a metal's p."}, "notes": ["Our DFT code projects the states on free atoms' orbitals, made orthogonal by Löwdin's method, and our own script averages over energy, so counts and shares are approximate.", "A shell's centre is the mean energy of the middle 80% of its filled states, over all its element's atoms, and its marks are the means around their 10% and 90% points. Its count includes its share of the bonds, so a formally empty shell has one too.", "Energies are from the valence-band top, and states are counted down to −17 eV. A shell may have gaps between its marks, so its centre is a mean and needn't be a level. Weight in a distant band can pull a mark far out, and the centre too.", "The shares of the highest filled and the lowest empty state are means over any states that are degenerate with them. Those within 0.3 eV can differ, since a flatter band nearby can outweigh that state.", "The empty d shell of Cs isn't projected on, so the other atoms' shares take in part of that weight.", "These states are calculated without spin–orbit coupling, which would split Cs 5p and Se 4p.", "The remaining notes are on the crystal's structure and ground state.", "The gap in r²SCAN+rVV10 is typically 20 to 30% too narrow, by our tests."], "caution": "Some of these results are doubtful; see the notes after them.", "values": {"filled_shells": {"Cs 5p": {"electrons_per_atom": 5.9, "centre_eV": -8.1, "lower_mark_eV": -8.4, "upper_mark_eV": -7.8}, "Se 4p": {"electrons_per_atom": 4.9, "centre_eV": -1.2, "lower_mark_eV": -2.7, "upper_mark_eV": -0.3}}, "shares_within_0.3_eV_of_the_valence_band_top_percent": {"Se 4p": 97, "the rest": 3}, "shares_within_0.3_eV_of_the_conduction_band_bottom_percent": {"Se 4p": 14, "the rest": 86}, "shares_of_the_highest_filled_state_percent": {"Se 4p": 99, "the rest": 1}, "shares_of_the_lowest_empty_state_percent": {"Se 4p": 14, "the rest": 86}}, "structure": {"cell": {"a": 8.066, "b": 9.49, "c": 4.622}, "sites": [["Cs", "4i", 0, 0.2164, 0], ["Be", "2c", 0.5, 0, 0.5], ["Se", "4h", 0.2552, 0, 0.5]], "relaxed_in": "r²SCAN+rVV10", "starting_structure": "a calculated one, made by putting other elements into a structure from the Materials Project or the Crystallography Open Database and relaxing it with the learned potential PET-OMat"}, "ground_state": {"method": "r²SCAN+rVV10", "program": "our DFT code", "energy_above_hull_meV_per_atom": 84, "magnetic_order": "none"}, "notes_on_the_results": {"notes": ["The highest energy at which Cs 5p holds most of the states is −7.62 eV, and the next band begins 4.40 eV above that.", "The rest of the states lies in shells that aren't named, such as most elements' outer s, or in no orbital, as between the atoms. At the conduction-band bottom it is so large that the named shells are a poor description. Most metals' empty p shells aren't projected on, so their neighbours' counts and shares take in part of that weight.", "The remaining notes are on the crystal's structure and ground state.", "The crystal's relaxation began in space group Pbam with 10 atoms in the primitive cell, and ended within 0.03 Å of the higher symmetry of space group Cmmm.", "The crystal lies 84 meV per atom above another structure of this formula, one built by analogy with a form of Cs₂BeO₂, in space group P2_1/c."]}, "run_times": {"this_property": ["Our DFT code, r²SCAN+rVV10 single point with density of states (5 atoms, 96 k-points, 972-point k-mesh for the density of states): 12 s on 16 vCPUs (Intel Xeon)."]}}